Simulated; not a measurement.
{"material": "amorphous SiO₂/largely crystalline HfO₂ with an oxide layer of 50% Ga and 50% Sc, at 3.6×10¹⁴ cations/cm²", "family": "thinner and thicker dipole layers between amorphous silica and largely crystalline hafnia", "design": {"dopant": "Sc", "codopant": "Ga", "share": 50, "cations": 4}, "added_cations_1e14_per_cm2": {"Ga": 1.81, "Sc": 1.81}, "method": "Learned potentials made this structure. NEP89 quenched the two films, and PET-MAD relaxed them, and then, with every mass set to 25 u, melted the middle of the stack at 5000 K, held it at 3200 K for 4.5 ps, cooled it to 1400 K in 9 ps and then to 100 K, and relaxed it. r²SCAN at 500 eV (PAW, Γ point, dipole correction) then relaxed it for up to 12 steps, towards 0.12 eV/Å. Atoms tagged 0 stayed where the potentials put them, and those tagged 2 moved as one body. The undoped stacks' and crystalline oxides' values were calculated beforehand in the DFT code, with the same PAW files. A threshold shift is the vacuum step of a blank, which is the same stack with a layer of HfO₂, less this stack's. The blank's layer has as many cations as this one. What HSE06 adds to the blank is taken from a blank with eight. No cell was tested for whether bonds still join the silica to the hafnia.", "check_against_measurements": "At this dose the method failed its check. With La, Al and Y, mean shifts from the blank were 0.165 V off, where predicting no shift gives 0.166, though the three came out in the measured order. From the stack with no layer, which wasn't the check's zero, they were 0.05 V off. The measured values were interpolated or scaled from other doses, and the other elements and quantities are unchecked at this one. No measured shift was compared for Ga. Measured with Sc alone, in other stacks: −0.05 V for a whole film of its oxide, with fixed charge taken out (Adachi et al., ECS Transactions 11(4), 157, 2007).", "limits": "There is no silicon channel, gate metal or fixed charge, and the layer was put at the interface by hand. The potentials have no explicit long-range electrostatics. PET-MAD's energies favour large dipoles more than r²SCAN's do, so it probably exaggerates differences between layers. The slab's free faces can set its gap. The melt's height is fixed by an assumed volume for each oxide, which the added thickness mostly repeats.", "note": "This is one small glass. Its step scatters from glass to glass by 0.6 to 1.2 V, depending on the layer, so only the mean of many is a prediction. A state's shares are as the DFT code divides it among the atoms, and another division would give other shares.", "zero_of_the_shifts": "The blank only adds HfO₂ to HfO₂, which should shift nothing, yet its vacuum step lies 0.21 ± 0.05 V from that of the stack with no layer, for an unknown cause. So the zero of these shifts is unsure by about that much, and those from the blank were mostly more negative than the measured ones. This layer's mean shift is negative from the blank and positive from the stack with no layer, so the calculation doesn't show which way it moves a threshold.", "threshold_shift_of_all_cells_V": {"mean": -0.055, "standard_error": 0.077, "cells": 127, "mean_from_the_stack_with_no_layer": 0.153}, "r2SCAN": {"vacuum_step_hafnia_less_silica_eV": -0.961, "slab_gap_eV": 4.529, "highest_filled_state_shares": {"Si": 0.01, "O": 0.95, "Hf": 0.03, "Ga": 0.0, "Sc": 0.01}, "lowest_empty_state_shares": {"Si": 0.0, "O": 0.39, "Hf": 0.6, "Ga": 0.0, "Sc": 0.0}, "threshold_shift_V": -0.846, "largest_force_left_eV_per_angstrom": 0.116, "dopants": {"Ga": {"effective_coordination_number": 3.75, "oxygen_bond_angstrom": 1.848, "share_of_its_oxygens_on_Si": 0.38, "share_of_its_oxygens_on_Hf": 0.62}, "Sc": {"effective_coordination_number": 4.28, "oxygen_bond_angstrom": 2.032, "share_of_its_oxygens_on_Si": 0.5, "share_of_its_oxygens_on_Hf": 0.5}}, "Si_O_Si_bridges": 45, "oxygens_on_one_Si": 6, "O_O_bonds": 0}, "structure_from_the_learned_potentials": {"cell_angstrom": [10.5, 10.5, 28.0], "elements": "Si O O Si O O Si O O O O O O O O O O O Si Si O Si O O O O Si Si O O Si O O Si Si O Si O Si Si O O O O Si Si O O O O O O O Si Si O O O Si Si Si O O Si O O O Si O O O Si O Hf Hf O Hf O O O Hf O O Hf O O O O O O Hf Hf Hf O O O O Hf O Hf Hf O O Hf Hf O O Hf O Hf Hf O Hf O Hf O Hf O O O O O Hf O O Hf O O O Hf O O O O O O O O O O O Hf O Hf O Ga O O Sc Sc O O O Ga", "tags": "1101100101110010011011110110010001000101000001111001001000110110100010101112221221122122211212112222111212211222211211112211221211212112212211121111111111", "positions_angstrom": [[3.874, 9.558, 12.895], [3.506, 6.68, 9.994], [6.627, 9.704, 5.609], [8.952, 1.896, 11.905], [8.804, 10.419, 15.172], [6.718, 4.893, 7.803], [4.509, 2.993, 8.516], [5.88, 2.938, 9.376], [7.6, 8.615, 7.9], [9.721, 0.79, 12.815], [7.351, 6.185, 12.56], [6.758, 9.419, 10.414], [5.556, 5.339, 5.465], [1.045, 4.351, 6.126], [3.69, 10.13, 10.165], [8.348, 3.036, 8.466], [1.243, 9.675, 5.74], [7.602, 4.608, 10.404], [0.574, 5.296, 12.027], [0.204, 8.68, 6.516], [3.434, 8.246, 12.04], [6.864, 10.134, 11.875], [2.837, 0.248, 12.434], [1.208, 7.806, 10.343], [4.457, 6.346, 7.585], [7.502, 1.1, 11.653], [2.535, 7.29, 11.126], [7.862, 9.688, 6.685], [9.864, 2.401, 6.429], [0.873, 4.183, 10.924], [4.021, 10.445, 8.625], [7.293, 3.114, 6.018], [2.915, 6.08, 5.492], [0.779, 2.806, 10.091], [3.371, 5.82, 8.648], [4.822, 3.277, 6.936], [7.117, 3.914, 9.046], [9.277, 9.082, 10.098], [1.555, 5.878, 6.382], [8.079, 5.972, 11.114], [3.652, 4.265, 9.065], [3.831, 10.454, 5.505], [1.917, 5.953, 7.963], [3.85, 1.557, 8.715], [6.113, 4.17, 6.464], [2.417, 0.452, 10.89], [7.721, 7.051, 9.988], [8.722, 3.294, 12.625], [5.422, 10.01, 12.596], [1.891, 1.73, 6.358], [5.171, 9.845, 7.644], [2.108, 2.006, 10.605], [8.015, 0.734, 7.174], [0.844, 2.901, 6.862], [9.335, 10.018, 13.729], [9.223, 9.119, 6.008], [2.683, 10.059, 7.79], [0.941, 3.118, 8.476], [0.349, 9.012, 9.721], [7.839, 8.581, 9.525], [2.395, 0.167, 6.303], [1.903, 6.197, 12.128], [7.898, 9.263, 12.945], [8.362, 2.306, 6.995], [1.046, 10.3, 10.355], [4.749, 7.971, 5.586], [0.517, 7.113, 6.124], [4.431, 6.442, 5.971], [9.653, 5.977, 11.572], [0.293, 8.938, 8.123], [9.888, 2.083, 10.554], [5.069, 9.499, 6.044], [7.438, 3.763, 18.605], [6.39, 2.04, 18.374], [8.976, 0.3, 17.152], [3.673, 9.059, 20.715], [4.791, 7.31, 21.004], [6.156, 0.308, 22.476], [10.25, 7.281, 18.795], [3.672, 5.564, 20.716], [4.788, 0.309, 21.001], [10.261, 2.034, 16.954], [7.537, 0.324, 18.672], [7.454, 9.053, 22.105], [3.673, 2.062, 20.714], [0.115, 8.882, 16.663], [8.924, 5.556, 20.716], [6.2, 2.054, 20.518], [8.598, 0.303, 22.527], [0.332, 4.965, 13.628], [9.2, 7.25, 16.79], [2.206, 9.058, 22.109], [1.15, 5.636, 18.471], [3.349, 3.811, 22.528], [4.76, 5.678, 16.822], [4.953, 3.788, 18.805], [8.598, 3.802, 22.526], [4.788, 3.812, 21.002], [8.603, 7.305, 22.533], [7.451, 2.053, 22.102], [3.756, 0.316, 17.279], [0.086, 9.027, 13.714], [2.637, 9.192, 16.752], [2.203, 2.06, 22.104], [4.249, 7.584, 15.923], [0.907, 3.81, 22.478], [8.925, 9.053, 20.715], [1.283, 8.947, 18.377], [8.366, 4.22, 15.473], [10.042, 7.305, 21.007], [10.038, 3.805, 21.002], [0.954, 9.048, 20.525], [7.454, 5.554, 22.105], [10.315, 0.211, 18.786], [6.379, 9.14, 18.428], [3.355, 7.312, 22.535], [1.166, 2.026, 18.359], [8.015, 8.786, 17.309], [2.54, 1.882, 16.834], [5.028, 0.301, 18.881], [6.202, 9.051, 20.521], [6.161, 7.305, 22.478], [3.737, 3.651, 16.917], [2.277, 3.946, 18.276], [6.157, 3.808, 22.476], [2.203, 5.56, 22.108], [2.337, 0.25, 18.73], [0.95, 2.053, 20.52], [7.922, 5.967, 17.57], [8.913, 3.65, 17.225], [6.201, 5.555, 20.52], [2.345, 7.017, 15.149], [0.951, 5.554, 20.522], [10.293, 3.856, 18.859], [7.799, 1.961, 16.9], [3.349, 0.311, 22.526], [8.923, 2.052, 20.712], [2.337, 7.192, 18.401], [0.912, 7.304, 22.483], [0.908, 0.31, 22.477], [5.159, 9.204, 16.834], [6.157, 5.477, 18.372], [5.49, 7.333, 18.886], [10.039, 0.304, 21.003], [8.675, 6.99, 14.844], [7.259, 7.575, 13.854], [5.641, 7.496, 14.594], [5.031, 2.004, 16.84], [8.723, 4.879, 13.798], [1.524, 8.83, 15.043], [3.531, 9.295, 14.442], [2.772, 4.234, 15.345], [0.233, 5.618, 16.581], [1.451, 5.39, 15.094]]}, "structure_after_r2SCAN": {"cell_angstrom": [10.5, 10.5, 28.0], "elements": "Si O O Si O O Si O O O O O O O O O O O Si Si O Si O O O O Si Si O O Si O O Si Si O Si O Si Si O O O O Si Si O O O O O O O Si Si O O O Si Si Si O O Si O O O Si O O O Si O Hf Hf O Hf O O O Hf O O Hf O O O O O O Hf Hf Hf O O O O Hf O Hf Hf O O Hf Hf O O Hf O Hf Hf O Hf O Hf O Hf O O O O O Hf O O Hf O O O Hf O O O O O O O O O O O Hf O Hf O Ga O O Sc Sc O O O Ga", "tags": "1101100101110010011011110110010001000101000001111001001000110110100010101112221221122122211212112222111212211222211211112211221211212112212211121111111111", "positions_angstrom": [[3.782, 9.586, 12.947], [3.476, 6.706, 9.997], [6.627, 9.704, 5.609], [8.943, 1.65, 11.865], [8.804, 9.916, 15.057], [6.718, 4.893, 7.803], [4.509, 2.993, 8.516], [5.878, 2.942, 9.372], [7.6, 8.615, 7.9], [9.691, 0.51, 12.764], [7.253, 6.029, 12.48], [6.665, 9.272, 10.398], [5.556, 5.339, 5.465], [1.045, 4.351, 6.126], [3.696, 10.107, 10.156], [8.348, 3.036, 8.466], [1.243, 9.675, 5.74], [7.641, 4.56, 10.392], [0.532, 5.214, 11.972], [0.204, 8.68, 6.516], [3.228, 8.271, 12.129], [6.806, 9.941, 11.878], [2.877, 0.331, 12.407], [1.129, 7.746, 10.328], [4.457, 6.346, 7.585], [7.475, 0.889, 11.634], [2.462, 7.269, 11.128], [7.862, 9.688, 6.685], [9.864, 2.401, 6.429], [0.746, 4.133, 10.833], [4.021, 10.445, 8.625], [7.293, 3.114, 6.018], [2.915, 6.08, 5.492], [0.722, 2.728, 10.062], [3.371, 5.82, 8.648], [4.822, 3.277, 6.936], [7.117, 3.914, 9.046], [9.24, 9.108, 10.081], [1.555, 5.878, 6.382], [8.07, 5.931, 11.091], [3.652, 4.265, 9.065], [3.831, 10.454, 5.505], [1.917, 5.953, 7.963], [3.85, 1.557, 8.715], [6.113, 4.17, 6.464], [2.425, 0.445, 10.874], [7.789, 6.996, 9.934], [8.7, 3.057, 12.55], [5.375, 9.85, 12.637], [1.891, 1.73, 6.358], [5.171, 9.845, 7.644], [2.081, 1.985, 10.568], [8.015, 0.734, 7.174], [0.844, 2.901, 6.862], [9.348, 9.659, 13.592], [9.223, 9.119, 6.008], [2.683, 10.059, 7.79], [0.941, 3.118, 8.476], [0.318, 8.995, 9.725], [7.821, 8.542, 9.516], [2.395, 0.167, 6.303], [1.867, 6.1, 12.064], [7.848, 8.991, 12.856], [8.362, 2.306, 6.995], [1.07, 10.241, 10.376], [4.749, 7.971, 5.586], [0.517, 7.113, 6.124], [4.431, 6.442, 5.971], [9.618, 5.943, 11.608], [0.293, 8.938, 8.123], [9.882, 1.905, 10.516], [5.069, 9.499, 6.044], [7.411, 3.182, 18.4], [6.342, 1.457, 18.166], [8.965, -0.279, 17.031], [3.645, 8.461, 20.516], [4.762, 6.712, 20.805], [6.127, -0.29, 22.277], [10.272, 6.702, 18.618], [3.643, 4.966, 20.516], [4.76, -0.289, 20.802], [10.262, 1.437, 16.775], [7.506, -0.225, 18.518], [7.426, 8.455, 21.905], [3.645, 1.463, 20.514], [0.169, 8.34, 16.494], [8.895, 4.958, 20.516], [6.171, 1.455, 20.318], [8.57, -0.295, 22.327], [0.31, 4.744, 13.525], [9.21, 6.7, 16.673], [2.177, 8.46, 21.909], [1.15, 5.022, 18.286], [3.321, 3.213, 22.328], [4.785, 5.013, 16.644], [4.926, 3.172, 18.604], [8.57, 3.204, 22.326], [4.76, 3.214, 20.802], [8.575, 6.707, 22.333], [7.422, 1.455, 21.903], [3.762, -0.29, 16.941], [0.12, 8.688, 13.546], [2.727, 8.455, 16.653], [2.174, 1.462, 21.904], [4.246, 6.921, 15.998], [0.878, 3.212, 22.278], [8.896, 8.455, 20.516], [1.322, 8.327, 18.211], [8.458, 3.811, 15.353], [10.014, 6.707, 20.808], [10.01, 3.207, 20.803], [0.925, 8.45, 20.325], [7.425, 4.956, 21.905], [10.314, -0.371, 18.626], [6.364, 8.584, 18.248], [3.326, 6.714, 22.335], [1.181, 1.407, 18.158], [8.06, 8.243, 17.218], [2.52, 1.3, 16.601], [4.981, -0.276, 18.644], [6.173, 8.453, 20.321], [6.133, 6.707, 22.279], [3.712, 3.036, 16.714], [2.266, 3.332, 18.092], [6.128, 3.21, 22.277], [2.174, 4.962, 21.908], [2.331, -0.348, 18.444], [0.921, 1.455, 20.32], [7.9, 5.466, 17.461], [8.905, 3.027, 17.046], [6.172, 4.957, 20.32], [2.475, 6.573, 14.932], [0.923, 4.956, 20.323], [10.262, 3.29, 18.649], [7.781, 1.382, 16.71], [3.32, -0.287, 22.327], [8.894, 1.454, 20.513], [2.374, 6.542, 18.242], [0.883, 6.706, 22.284], [0.879, -0.288, 22.278], [5.228, 8.662, 16.623], [6.155, 4.88, 18.204], [5.409, 6.758, 18.621], [10.01, -0.294, 20.803], [8.567, 6.629, 14.747], [7.133, 7.313, 13.837], [5.5, 7.072, 14.527], [5.029, 1.425, 16.589], [8.68, 4.633, 13.716], [1.573, 8.384, 14.896], [3.39, 9.436, 14.498], [2.737, 3.728, 15.19], [0.306, 5.189, 16.392], [1.516, 4.978, 14.931]]}, "run_times": ["melt and quench of 2 cells with the learned potential PET-MAD, 64 runs (154 atoms): 1,962 to 5,348 s each on 4 vCPUs (AMD EPYC, Intel Xeon).", "r²SCAN relaxation, 128 runs (154 atoms): 89 to 797 s each on 16 vCPUs (AMD EPYC, Intel Xeon).", "HSE06 single point, 4 runs (154 atoms): 390 to 873 s each on 16 vCPUs (AMD EPYC, Intel Xeon)."]}